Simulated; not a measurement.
{"series": "Ions by the loss of Me from SiMe₄₋ₙBrₙ, in the gas", "what_changes": "the number of Me ligands that Br replaces, n", "about": "These values are gathered from the members' own records, and the series may have further members that aren't given here. A pair of members is compared in the methods that have both. The methods disagree on it if two put it in opposite orders, each by more than any stated margin, and it's otherwise too close to tell if one is within that margin. Signs are counted likewise. A percentage is null where the mean size is within the margin. Agreement between methods doesn't show that they're right.", "quantities": [{"quantity": "the threshold at 0 K of dissociative attachment, with the electron on what is lost, in eV", "methods_and_checks": ["A threshold is the least energy that an electron has to bring for the parts at rest, with no barrier or resonance calculated, and a negative one means that the step gives out energy. Single points in PySCF, in a triple-zeta basis with diffuse functions (quadruple zeta for CCSD(T)), on ωB97X-D3(BJ) structures, with a shared spin–orbit shift and, unless the value is vertical, zero-point energy. A member may never have been made. Each ion has the lowest form that any start reached. Other isomers weren't searched for, and may lie lower. Thresholds of attachment aren't checked against measurements."], "members": [{"member": "e⁻ + SiMe4 → SiMe3 + CH3⁻", "ωB97M-V": 3.97, "PBE0-D3(BJ)": 3.86, "r²SCAN-D4": 3.75, "B2GP-PLYP-D3(BJ)": 3.9, "CCSD(T)": 3.88}, {"member": "e⁻ + SiMe3Br → SiMe2Br + CH3⁻", "ωB97M-V": 3.95, "PBE0-D3(BJ)": 3.85, "r²SCAN-D4": 3.73, "B2GP-PLYP-D3(BJ)": 3.88, "CCSD(T)": 3.87}, {"member": "e⁻ + SiMe2Br2 → SiMeBr2 + CH3⁻", "ωB97M-V": 3.92, "PBE0-D3(BJ)": 3.82, "r²SCAN-D4": 3.69, "B2GP-PLYP-D3(BJ)": 3.85, "CCSD(T)": 3.85}, {"member": "e⁻ + SiMeBr3 → SiBr3 + CH3⁻", "ωB97M-V": 3.85, "PBE0-D3(BJ)": 3.77, "r²SCAN-D4": 3.63, "B2GP-PLYP-D3(BJ)": 3.8, "CCSD(T)": 3.8}], "agreement": {"margin": 0.05, "all methods": {"on_each_member's_sign": {"agree": 4, "disagree": 0}, "on_each_pair's_order": {"agree": 2, "disagree": 0, "too_close_to_tell": 4}}, "PBE0-D3(BJ) against ωB97M-V": {"on_each_member's_sign": {"agree": 4, "disagree": 0}, "on_each_pair's_order": {"agree": 2, "disagree": 0, "too_close_to_tell": 4}, "mean_difference": -0.0975, "mean_absolute_difference_as_percent_of_the_mean_size": 2.5, "mean_absolute_difference_in_changes_between_members_as_percent_of_their_mean_size": 23.1}, "r²SCAN-D4 against ωB97M-V": {"on_each_member's_sign": {"agree": 4, "disagree": 0}, "on_each_pair's_order": {"agree": 3, "disagree": 0, "too_close_to_tell": 3}, "mean_difference": -0.223, "mean_absolute_difference_as_percent_of_the_mean_size": 5.7, "mean_absolute_difference_in_changes_between_members_as_percent_of_their_mean_size": 7.7}, "B2GP-PLYP-D3(BJ) against ωB97M-V": {"on_each_member's_sign": {"agree": 4, "disagree": 0}, "on_each_pair's_order": {"agree": 2, "disagree": 0, "too_close_to_tell": 4}, "mean_difference": -0.065, "mean_absolute_difference_as_percent_of_the_mean_size": 1.7, "mean_absolute_difference_in_changes_between_members_as_percent_of_their_mean_size": 15.4}, "CCSD(T) against ωB97M-V": {"on_each_member's_sign": {"agree": 4, "disagree": 0}, "on_each_pair's_order": {"agree": 2, "disagree": 0, "too_close_to_tell": 4}, "mean_difference": -0.0725, "mean_absolute_difference_as_percent_of_the_mean_size": 1.8, "mean_absolute_difference_in_changes_between_members_as_percent_of_their_mean_size": 33.3}}}, {"quantity": "the threshold at 0 K of dissociative ionisation, in eV", "methods_and_checks": ["A threshold is the least energy that an electron has to bring for the parts at rest, with no barrier or resonance calculated, and a negative one means that the step gives out energy. Single points in PySCF, in a triple-zeta basis with diffuse functions (quadruple zeta for CCSD(T)), on ωB97X-D3(BJ) structures, with a shared spin–orbit shift and, unless the value is vertical, zero-point energy. A member may never have been made. Each ion has the lowest form that any start reached. Other isomers weren't searched for, and may lie lower. The check that follows covers only the members that are marked as within it. On 16 measured thresholds of dissociative ionisation (of halomethanes, three hydrides and three carbonyls), ωB97M-V is off by a mean of 0.25 eV (2.1%), which passes the limit of 3% that was set beforehand, as do its trends."], "members": [{"member": "e⁻ + SiMe4 → SiMe3⁺ + CH3 + 2 e⁻", "ωB97M-V": 10.07, "PBE0-D3(BJ)": 10.03, "r²SCAN-D4": 9.92, "B2GP-PLYP-D3(BJ)": 10.01, "CCSD(T)": 10.19}, {"member": "e⁻ + SiMe3Br → SiMe2Br⁺ + CH3 + 2 e⁻", "ωB97M-V": 10.56, "PBE0-D3(BJ)": 10.5, "r²SCAN-D4": 10.37, "B2GP-PLYP-D3(BJ)": 10.48, "CCSD(T)": 10.64}, {"member": "e⁻ + SiMe2Br2 → SiMeBr2⁺ + CH3 + 2 e⁻", "ωB97M-V": 11.02, "PBE0-D3(BJ)": 10.95, "r²SCAN-D4": 10.8, "B2GP-PLYP-D3(BJ)": 10.91, "CCSD(T)": 11.05}, {"member": "e⁻ + SiMeBr3 → SiBr3⁺ + CH3 + 2 e⁻", "ωB97M-V": 11.44, "PBE0-D3(BJ)": 11.37, "r²SCAN-D4": 11.2, "B2GP-PLYP-D3(BJ)": 11.32, "CCSD(T)": 11.43}], "agreement": {"margin": 0.05, "all methods": {"on_each_member's_sign": {"agree": 4, "disagree": 0}, "on_each_pair's_order": {"agree": 6, "disagree": 0}}, "PBE0-D3(BJ) against ωB97M-V": {"on_each_member's_sign": {"agree": 4, "disagree": 0}, "on_each_pair's_order": {"agree": 6, "disagree": 0}, "mean_difference": -0.06, "mean_absolute_difference_as_percent_of_the_mean_size": 0.6, "mean_absolute_difference_in_changes_between_members_as_percent_of_their_mean_size": 2.2}, "r²SCAN-D4 against ωB97M-V": {"on_each_member's_sign": {"agree": 4, "disagree": 0}, "on_each_pair's_order": {"agree": 6, "disagree": 0}, "mean_difference": -0.2, "mean_absolute_difference_as_percent_of_the_mean_size": 1.9, "mean_absolute_difference_in_changes_between_members_as_percent_of_their_mean_size": 6.6}, "B2GP-PLYP-D3(BJ) against ωB97M-V": {"on_each_member's_sign": {"agree": 4, "disagree": 0}, "on_each_pair's_order": {"agree": 6, "disagree": 0}, "mean_difference": -0.0925, "mean_absolute_difference_as_percent_of_the_mean_size": 0.9, "mean_absolute_difference_in_changes_between_members_as_percent_of_their_mean_size": 4.6}, "CCSD(T) against ωB97M-V": {"on_each_member's_sign": {"agree": 4, "disagree": 0}, "on_each_pair's_order": {"agree": 6, "disagree": 0}, "mean_difference": 0.055, "mean_absolute_difference_as_percent_of_the_mean_size": 0.6, "mean_absolute_difference_in_changes_between_members_as_percent_of_their_mean_size": 9.6}}}, {"quantity": "the threshold at 0 K of dissociative attachment, with the electron on what remains, in eV", "methods_and_checks": ["A threshold is the least energy that an electron has to bring for the parts at rest, with no barrier or resonance calculated, and a negative one means that the step gives out energy. Single points in PySCF, in a triple-zeta basis with diffuse functions (quadruple zeta for CCSD(T)), on ωB97X-D3(BJ) structures, with a shared spin–orbit shift and, unless the value is vertical, zero-point energy. A member may never have been made. Each ion has the lowest form that any start reached. Other isomers weren't searched for, and may lie lower. Thresholds of attachment aren't checked against measurements."], "members": [{"member": "e⁻ + SiMe4 → SiMe3⁻ + CH3", "ωB97M-V": 3.1, "PBE0-D3(BJ)": 3.07, "r²SCAN-D4": 2.94, "B2GP-PLYP-D3(BJ)": 3.08, "CCSD(T)": 3.02}, {"member": "e⁻ + SiMe3Br → SiMe2Br⁻ + CH3", "ωB97M-V": 2.27, "PBE0-D3(BJ)": 2.27, "r²SCAN-D4": 2.16, "B2GP-PLYP-D3(BJ)": 2.26, "CCSD(T)": 2.22}, {"member": "e⁻ + SiMe2Br2 → SiMeBr2⁻ + CH3", "ωB97M-V": 1.48, "PBE0-D3(BJ)": 1.49, "r²SCAN-D4": 1.38, "B2GP-PLYP-D3(BJ)": 1.48, "CCSD(T)": 1.46}, {"member": "e⁻ + SiMeBr3 → SiBr3⁻ + CH3", "ωB97M-V": 0.7, "PBE0-D3(BJ)": 0.7, "r²SCAN-D4": 0.6, "B2GP-PLYP-D3(BJ)": 0.71, "CCSD(T)": 0.73}], "agreement": {"margin": 0.05, "all methods": {"on_each_member's_sign": {"agree": 4, "disagree": 0}, "on_each_pair's_order": {"agree": 6, "disagree": 0}}, "PBE0-D3(BJ) against ωB97M-V": {"on_each_member's_sign": {"agree": 4, "disagree": 0}, "on_each_pair's_order": {"agree": 6, "disagree": 0}, "mean_difference": -0.005, "mean_absolute_difference_as_percent_of_the_mean_size": 0.5, "mean_absolute_difference_in_changes_between_members_as_percent_of_their_mean_size": 1.5}, "r²SCAN-D4 against ωB97M-V": {"on_each_member's_sign": {"agree": 4, "disagree": 0}, "on_each_pair's_order": {"agree": 6, "disagree": 0}, "mean_difference": -0.118, "mean_absolute_difference_as_percent_of_the_mean_size": 6.2, "mean_absolute_difference_in_changes_between_members_as_percent_of_their_mean_size": 2.4}, "B2GP-PLYP-D3(BJ) against ωB97M-V": {"on_each_member's_sign": {"agree": 4, "disagree": 0}, "on_each_pair's_order": {"agree": 6, "disagree": 0}, "mean_difference": -0.005, "mean_absolute_difference_as_percent_of_the_mean_size": 0.5, "mean_absolute_difference_in_changes_between_members_as_percent_of_their_mean_size": 1.3}, "CCSD(T) against ωB97M-V": {"on_each_member's_sign": {"agree": 4, "disagree": 0}, "on_each_pair's_order": {"agree": 6, "disagree": 0}, "mean_difference": -0.03, "mean_absolute_difference_as_percent_of_the_mean_size": 2.4, "mean_absolute_difference_in_changes_between_members_as_percent_of_their_mean_size": 4.5}}}]}